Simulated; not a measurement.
{"formula": "Ni0.667Ca0.333Nb2O6", "space_group": "Pbcn", "property": "random alloy", "of": {"alloy": "Ni1-xCaxNb2O6", "x": 0.333}, "method": {"name": "r²SCAN+U (U = 2.4 eV on Ni) on a special quasirandom cell of 108 atoms, at 0 K and without the entropy of mixing; the gap is HSE06's without spin–orbit coupling, from that cell's highest filled level to its lowest empty one", "program": "The DFT code, and icet 4.0 for the arrangement", "known_error": "In our tests on 44 magnetic insulators of 3d metals, HSE06 missed the measured gap, mostly an edge of absorption, by 0.7 eV on average, and was usually too wide."}, "notes": ["The gap is that of one small arrangement, whose outermost levels may lie on a few atoms, so it can differ in a larger cell.", "In our tests two codes' mixing energies differed by up to 1.3 meV per atom, which here would be 0.05 eV in the interaction parameter.", "r²SCAN+U can choose the wrong magnetic order for an end member, or give one to a crystal that really has none.", "The cell holds only 4 Ca atoms, so it is a rough stand-in for a random alloy.", "The distances are means over each shared site's 6 nearest atoms.", "The formation energy is relative to fcc Ca, Ni's fitted energy, bcc Nb and O₂'s fitted energy."], "structure": {"cell": {"a": 14.404, "b": 5.757, "c": 5.08}, "sites": [[{"Ni": 0.667, "Ca": 0.333}, "4c", 0, 0.1703, 0.25], ["Nb", "8d", 0.1613, 0.3176, 0.7603], ["O", "8d", 0.0812, 0.1146, 0.906], ["O", "8d", 0.098, 0.4019, 0.4437], ["O", "8d", 0.2442, 0.3721, 0.0892]], "relaxed_in": "r²SCAN+U", "starting_structure": "one between the relaxed NiNb2O6 and CaNb2O6, both begun in the structure of NiNb2O6, which is a measured one from the Crystallography Open Database"}, "values": {"band_gap_eV": 4.39, "mixing_energy_meV_per_atom": 14.6, "interaction_parameter_eV_per_shared_site": 0.589, "formation_energy_eV_per_atom": -2.828, "net_spin_moment_μB_per_atom": 0.15, "mean_sizes_of_spin_moments_in_atomic_spheres_μB": {"Ni": 1.71}, "density_g_per_cm3": 5.27, "volume_Å3_per_atom": 11.7, "volume_above_vegards_law_percent": 0.5, "mean_nearest_neighbour_distances_Å": {"Ni–O": 2.09, "Ca–O": 2.3}}, "ground_state": {"method": "r²SCAN+U", "program": "dft", "energy_above_hull_meV_per_atom": 15}, "notes_on_the_results": {"notes": ["CaNb2O6 keeps this space group, but differs much from NiNb2O6 in its atoms' places or its cell's shape, and the mixing energy and Vegard's law are taken from that form.", "The cell's spins were started in the ferromagnetic order that was found for NiNb2O6. No other start was tried, so a lower state may exist, and a real alloy's spins may be disordered. The mixing energy is taken from each end member's own lowest state, which for CaNb2O6 has no moments.", "The structure is the supercell's average, in NiNb2O6's symmetry, and the atoms lie up to 0.24 Å from its sites. A learned potential took the relaxation's first steps, and DFT finished it."]}, "run_times": {"this_property": ["The learned potential PET-OMat, first guess at the structure, which DFT may not use (36 atoms): 10 s on 4 vCPUs (AMD EPYC).", "r²SCAN+U single point, 5 runs (36 atoms, 24 k-points): from 15 s (light settings) to 40 s (spin-polarised, light settings) on 4 vCPUs (AMD EPYC), summing to 2.5 min.", "r²SCAN+U single point, 14 runs (spin-polarised): from 11 s (36 atoms, 24 k-points, light settings) to 77 s (36 atoms, 100 k-points) on 16 vCPUs, summing to 7.5 min.", "r²SCAN+U relaxation (36 atoms, 24 k-points, spin-polarised, 6 steps): 28 s on 16 vCPUs (Intel Xeon).", "r²SCAN+U single point with band energies (36 atoms, 100 k-points, bands at 49 k-points, spin-polarised): 2.1 min on 16 vCPUs (AMD EPYC).", "r²SCAN+U single point with band energies (36 atoms, 100 k-points, bands at 18 k-points, spin-polarised): 4 s on one H100 GPU.", "The learned potential PET-MAD, first guess at the structure, which DFT may not use (36 atoms): 15 s on 4 vCPUs (AMD EPYC).", "r²SCAN single point, 3 runs (36 atoms): from 12 s (24 k-points, spin-polarised) to 16 s (100 k-points) on 16 vCPUs (AMD EPYC), summing to 44 s.", "r²SCAN relaxation, 2 runs (36 atoms): 14 s (24 k-points, 6 steps) and 16 s (12 k-points, 8 steps) on 16 vCPUs (AMD EPYC).", "r²SCAN single point with band energies, 2 runs (36 atoms, 100 k-points): 17 s (bands at 11 k-points) and 28 s (bands at 48 k-points) on 16 vCPUs (AMD EPYC).", "The learned potential PET-OMat, relaxations of the shaken end members, with the choice of their supercell (108 atoms): 65 s on 4 vCPUs (AMD EPYC).", "icet and the learned potential PET-OMat, search for a special quasirandom structure, and its relaxation to start DFT from (108 atoms): 65 s on 4 vCPUs (AMD EPYC).", "r²SCAN+U relaxation (108 atoms, 12 k-points, spin-polarised, 5 steps): 5.4 min on 16 vCPUs (AMD EPYC).", "r²SCAN+U single point (108 atoms, 40 k-points, spin-polarised): 6.5 min on 16 vCPUs (AMD EPYC).", "r²SCAN+U single point with band energies, 4 runs (108 atoms, 40 k-points, spin-polarised): from 10 min (bands at 30 k-points) to 14 min (bands at 76 k-points) on 16 vCPUs (AMD EPYC), summing to 49 min.", "HSE06 single point with band energies (108 atoms, 4 k-points, bands at 3 k-points, spin-polarised): 6.2 min on 32 vCPUs (AMD EPYC).", "Together these used 23 vCPU-hours and 4 s of an H100.", "Its runs, timed or not, include those on its pure end members."]}}